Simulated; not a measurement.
{"formula": "KAg2LaCl6", "space_group": "R3", "property": "orbital make-up of the electronic states", "method": {"name": "r²SCAN+rVV10, with Löwdin's projections of the states", "program": "our DFT code", "known_error": "In our tests on 61 crystals, our DFT code and VASP agreed within 0.05 eV on a centre and 1 point on a share nine times in ten, but another choice of orbitals often changes a share by 10 to 60% of itself, and typically moves a centre by 0.1 eV, or by 0.3 for an early metal's d and 0.7 for a metal's p."}, "notes": ["Our DFT code projects the states on free atoms' orbitals, made orthogonal by Löwdin's method, and our own script averages over energy, so counts and shares are approximate.", "A shell's centre is the mean energy of the middle 80% of its filled states, over all its element's atoms, and its marks are the means around their 10% and 90% points. Its count includes its share of the bonds, so a formally empty shell has one too.", "Energies are from the valence-band top, and states are counted down to −12 eV, or −17 for K 3p, La 5d and Cl 3p. A shell may have gaps between its marks, so its centre is a mean and needn't be a level. Weight in a distant band can pull a mark far out, and the centre too.", "The shares of the highest filled and the lowest empty state are means over any states that are degenerate with them. Those within 0.3 eV can differ, since a flatter band nearby can outweigh that state.", "The rest of the states lies in shells that aren't named, such as most elements' outer s, or in no orbital, as between the atoms. At the lowest empty state it is so large that the named shells are a poor description. Most metals' empty p shells aren't projected on, so their neighbours' counts and shares take in part of that weight.", "The d shell of La is wide enough to take in part of the neighbours' states, so its weight in the filled states can be too high.", "The f shell of La is empty in the free atom, so its count is mixed in from other states, and its weight in the filled states depends much on the projection.", "r²SCAN puts the empty f levels of La too low, so their share of the lowest empty states can be too high.", "The remaining notes are on the crystal's structure and ground state.", "r²SCAN+rVV10 puts Cu's and Ag's filled d levels too high, so such a compound's gap is typically 1 to 2 eV too narrow, and can close."], "structure": {"cell": {"a": 7.092, "c": 19.1}, "sites": [["K", "3a", 0, 0, 0], ["Ag", "3a", 0, 0, 0.1996], ["Ag", "3a", 0, 0, 0.7104], ["La", "3a", 0, 0, 0.5145], ["Cl", "9b", 0.0209, 0.6831, 0.7812], ["Cl", "9b", 0.0725, 0.3452, 0.2788]], "relaxed_in": "r²SCAN+rVV10", "starting_structure": "a calculated one from the Alexandria database"}, "values": {"filled_shells": {"K 3p": {"electrons_per_atom": 6.0, "centre_eV": -12.57, "lower_mark_eV": -12.6, "upper_mark_eV": -12.5}, "Ag 4d": {"electrons_per_atom": 9.9, "centre_eV": -1.99, "lower_mark_eV": -3.7, "upper_mark_eV": -0.7}, "La 5d": {"electrons_per_atom": 1.5, "centre_eV": null, "lower_mark_eV": null, "upper_mark_eV": -2.0}, "La 4f": {"electrons_per_atom": 0.2, "centre_eV": -2.4, "lower_mark_eV": -3.6, "upper_mark_eV": -1.0}, "Cl 3p": {"electrons_per_atom": 5.6, "centre_eV": -2.91, "lower_mark_eV": -4.0, "upper_mark_eV": -1.3}}, "shares_within_0.3_eV_of_the_valence_band_top_percent": {"Ag 4d": 52, "Cl 3p": 46, "La 5d": 1, "the rest": 1}, "shares_within_0.3_eV_of_the_conduction_band_bottom_percent": {"La 4f": 64, "Cl 3p": 2, "La 5d": 1, "the rest": 33}, "shares_of_the_highest_filled_state_percent": {"Ag 4d": 50, "Cl 3p": 48, "La 4f": 1, "La 5d": 1, "the rest": 1}, "shares_of_the_lowest_empty_state_percent": {"La 4f": 10, "Cl 3p": 3, "the rest": 87}}, "ground_state": {"method": "r²SCAN+rVV10", "program": "our DFT code", "energy_above_hull_meV_per_atom": 81, "magnetic_order": "none"}, "notes_on_the_results": {"notes": ["Part of La 5d lies far down, among the s bands, which pull its lower mark down to −15.0 eV, and can pull its centre too, which comes out at −4.93 eV, so neither is given as a value.", "The highest energy at which K 3p holds most of the states is −12.51 eV, and the next band begins 7.85 eV above that.", "The remaining notes are on the crystal's structure and ground state.", "The crystal's relaxation began in space group P1 with 10 atoms in the primitive cell, and ended within 0.03 Å of the higher symmetry of space group R3."]}, "run_times": {"this_property": ["Our DFT code, r²SCAN+rVV10 single point with density of states (10 atoms, 100 k-points, 900-point k-mesh for the density of states): 96 s on 16 vCPUs (Intel Xeon)."]}}